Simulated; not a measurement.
{"formula": "Yb3Pt4", "space_group": "R-3", "property": "relaxed structure and formation energy", "method": {"name": "r²SCAN", "program": "our DFT code", "known_error": "On alloys and other crystals with few anions or none in our tests, it missed measured formation enthalpies by 0.05 eV per atom and volumes by 1.5% on average. Its competing phases and elements may have used any of our builds. Put on one zero, their energies agreed within 0.13 meV per atom in nine of ten, but about one magnetic run in fifty ended in another state."}, "notes": ["The values with spin–orbit coupling rest on a further run, with no atom moved and the spins started along c. All the others leave it out. In our tests on six compounds, our DFT code and VASP differed by 0.01 eV per atom on average in the coupling's effect on the formation energy.", "The hull is built from a list of measured and predicted phases of these elements, in the same method. Most of those were relaxed by a learned potential and then loosely by DFT, which in a few left the potential's cell as it was.", "In our tests the cohesive energies of 22 transition metals missed by 0.4 eV per atom on average, and a compound carries its elements' errors in proportion.", "The states at the Fermi level are averaged over about 0.1 eV.", "A label such as Pt1 counts that element's sites, in the structure's order.", "The formation energy is relative to fcc Yb and fcc Pt.", "Our list of phases has no other structure of this formula, so none was compared.", "r²SCAN binds trivalent Yb too weakly, by about 0.6 eV for each Yb atom beyond its usual error, and divalent YbCl₂ by 0.4, in our tests against measurement. It also puts Yb's filled 4f levels too high, which narrows the gap of a compound of divalent Yb or closes it.", "r²SCAN can give a metal moments that are too large, or that the real one lacks, and can choose the wrong order."], "caution": "Some of these results are doubtful; see the notes after them.", "values": {"formation_energy_eV_per_atom": -1.103, "energy_above_hull_meV_per_atom": 65, "cohesive_energy_eV_per_atom": 5.22, "band_gap_eV": 0.0, "states_at_fermi_level_per_eV_per_atom": 1.94, "unenhanced_sommerfeld_coefficient_mJ_per_K2_per_mol_of_atoms": 4.57, "density_g_per_cm3": 15.48, "volume_Å3_per_atom": 19.92, "magnetic_order": "antiferromagnetic", "kind_of_order_is_decided_in_this_method": false, "net_moment_μB_per_formula_unit": 0.0, "formation_energy_with_spin_orbit_eV_per_atom": -1.091, "band_gap_with_spin_orbit_eV": 0.0, "states_at_fermi_level_with_spin_orbit_per_eV_per_atom": 2.28, "dimensions_of_bonding": 3, "is_polar": false, "nearest_neighbours_Å": {"Pt–Pt": 2.82, "Yb–Pt": 2.83}, "neighbours": {"Yb": "9 Pt at 2.83 to 3.23 Å and 1 Yb at 3.39 Å", "Pt1": "2 Pt at 2.82 Å and 6 Yb at 2.85 Å", "Pt2": "8 Pt (2 at 2.82 and 6 at 3.51 Å) and 6 Yb at 2.92 Å", "Pt3": "7 Yb at 2.83 to 3.23 Å and 4 Pt (1 at 2.86, 2 at 2.92 and 1 at 3.51 Å)"}, "lowest_mixture_of_other_formulas": [{"formula": "YbPt", "space_group": "Cmcm", "share_of_atoms": 0.571, "formation_energy_eV_per_atom": -1.201, "structure_is_by_analogy": true}, {"formula": "YbPt2", "space_group": "Fd-3m", "share_of_atoms": 0.429, "formation_energy_eV_per_atom": -1.124, "structure_is_from": "the Materials Project"}], "energy_above_that_mixture_meV_per_atom": 65}, "measured": ["Measured at an unlisted temperature: a = 12.888 Å and c = 5.629 Å (Palenzona, Journal of the Less-Common Metals 53, 133, 1977; COD 1522650). The relaxed volume is 3.3% larger. In the measured cell, the relaxed fractional coordinates put every atom within 0.03 Å of its measured place.", "The measured magnetic order is antiferromagnetic, with k = 0, at 1.4 K, by neutron diffraction, on a powder (Janssen et al., arXiv:0906.4964, 2009).", "The measured ordered moment of its Yb atoms is 0.81 μB, unsaturated, as the Néel temperature is 2.4 K, at 1.4 K, by neutron diffraction, on a powder (Janssen et al., arXiv:0906.4964, 2009). In Yb the orbital moment adds to the spin and is the larger, so the measured moment can't be compared with a calculated spin, and any nearness of the two is chance.", "The measured Néel temperature is 2.4 K, by heat capacity, on a single crystal (Bennett et al., arXiv:0806.1943, 2008).", "The measured effective moment of the f ion is about 4.24 μB, fitted above about 150 K, from a Curie–Weiss fit, on a single crystal (quoted by Wu et al., arXiv:1107.2580, 2011).", "A real order can be non-collinear, or repeat over a longer distance than any of the few arrangements that are calculated.", "An ordered moment that is measured by neutrons includes the orbital part, and in an antiferromagnet is lowered by zero-point fluctuations of the spins, while a calculated one is the spin within a sphere.", "Measured: volume 19.28 Å³/atom (diffraction)."], "structure": {"cell": {"a": 13.082, "c": 5.644}, "sites": [["Yb", "18f", 0.0443, 0.2107, 0.2362], ["Pt", "3a", 0, 0, 0], ["Pt", "3b", 0, 0, 0.5], ["Pt", "18f", 0.0543, 0.274, 0.719]], "relaxed_in": "r²SCAN", "before_relaxation": {"source": "a measured one from the Crystallography Open Database", "space_group": "R-3", "cell": {"a": 12.888, "c": 5.629}, "sites": [["Yb", "18f", 0.044, 0.211, 0.237], ["Pt", "3a", 0, 0, 0], ["Pt", "3b", 0, 0, 0.5], ["Pt", "18f", 0.055, 0.273, 0.722]]}}, "notes_on_the_results": {"notes": ["DFT reaches this structure both by itself and after a learned potential has taken the relaxation's first steps. No distortion of lower symmetry was looked for, except any that an order of spins or orbitals brings, so the crystal may be unstable against one.", "The YbPt in the mixture lies 7 meV per atom below a measured form, which is in space group Pnma (COD 1523928).", "The relaxed crystal is itself among the listed phases, one from the Materials Project, and the Materials Project or the COD lists a sample in its space group.", "The magnetic order is undecided, since the lowest states are too close to rank with confidence.", "Spin–orbit coupling's change in the states at the Fermi level is so large that it may come from a sharp peak in the density of states, and is then unreliable."]}, "run_times": {"relaxation_and_ground_state": ["Our DFT code, r²SCAN single point, 3 runs (14 atoms): from 15 s (175 k-points, light settings) to 25 s (36 k-points, spin-polarised) on 4 vCPUs (AMD EPYC), summing to 65 s.", "Our DFT code, r²SCAN single point, 20 runs (spin-polarised): from 14 s (14 atoms, 200 k-points, light settings) to 3.5 min (14 atoms, 320 k-points) on 16 vCPUs (AMD EPYC), summing to 24 min.", "Our DFT code, r²SCAN relaxation, 2 runs (14 atoms, spin-polarised): 17 s (80 k-points, 4 steps) and 56 s (135 k-points, 7 steps) on 16 vCPUs (AMD EPYC).", "Our DFT code, r²SCAN single point with band energies, 2 runs (28 atoms, 160 k-points, bands at 119 k-points, spin-polarised): 3.5 to 4.1 min each on 16 vCPUs (AMD EPYC).", "Our DFT code, r²SCAN single point with density of states (28 atoms, 40 k-points, 320-point k-mesh for the density of states, spin-polarised): 2.5 min on 16 vCPUs (AMD EPYC).", "Our DFT code, r²SCAN+SOC single point with density of states (28 atoms, 40 k-points, 320-point k-mesh for the density of states): 15 min on 16 vCPUs (AMD EPYC).", "Together these used 13 vCPU-hours."]}}